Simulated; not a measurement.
{"formula": "La3Rh2Al4", "space_group": "C2/m", "property": "orbital make-up of the electronic states", "method": {"name": "r²SCAN, with Löwdin's projections of the states", "program": "our DFT code", "known_error": "In our tests on 61 crystals, our DFT code and VASP agreed within 0.05 eV on a centre and 1 point on a share nine times in ten, but another choice of orbitals often changes a share by 10 to 60% of itself, and typically moves a centre by 0.1 eV, or by 0.3 for an early metal's d and 0.7 for a metal's p."}, "notes": ["Our DFT code projects the states on free atoms' orbitals, made orthogonal by Löwdin's method, and our own script averages over energy, so counts and shares are approximate.", "A shell's centre is the mean energy of the middle 80% of its filled states, over all its element's atoms, and its marks are the means around their 10% and 90% points. Its count includes its share of the bonds, so a formally empty shell has one too.", "Energies are from the Fermi level, and states are counted down to −12 eV, or −17 for La 5d and Al 3p. A shell may have gaps between its marks, so its centre is a mean and needn't be a level. Weight in a distant band can pull a mark far out, and the centre too.", "Densities of states are of both spins, and are converged to about 5%, except beside narrow peaks and in dips. Those at the Fermi level are averaged over about 0.1 eV, so beside a steep edge they take in its tail.", "The rest of the states lies in shells that aren't named, such as most elements' outer s, or in no orbital, as between the atoms. Most metals' empty p shells aren't projected on, so their neighbours' counts and shares take in part of that weight.", "The d shell of La is wide enough to take in part of the neighbours' states, so its weight in the filled states and at the Fermi level can be too high.", "The f shell of La is empty in the free atom, so its count is mixed in from other states, and its weight in the filled states and at the Fermi level depends much on the projection."], "structure": {"cell": {"a": 10.751, "b": 4.622, "c": 8.415, "beta": 99.95}, "sites": [["La", "2a", 0, 0, 0], ["La", "4i", 0.3948, 0, 0.2982], ["Rh", "4i", 0.3089, 0, 0.6242], ["Al", "4i", 0.1143, 0, 0.4148], ["Al", "4i", 0.2831, 0, 0.9103]], "relaxed_in": "r²SCAN", "starting_structure": "a calculated one from the Alexandria database"}, "values": {"filled_shells": {"La 5d": {"electrons_per_atom": 2.2, "centre_eV": -2.08, "lower_mark_eV": -5.4, "upper_mark_eV": -0.3}, "La 4f": {"electrons_per_atom": 0.2, "centre_eV": -1.55, "lower_mark_eV": -3.9, "upper_mark_eV": -0.2}, "Rh 4d": {"electrons_per_atom": 8.4, "centre_eV": -2.75, "lower_mark_eV": -4.1, "upper_mark_eV": -1.5}, "Al 3p": {"electrons_per_atom": 2.0, "centre_eV": -2.2, "lower_mark_eV": -4.9, "upper_mark_eV": -0.5}}, "states_at_the_fermi_level_per_eV_per_atom": 0.67, "mean_states_per_eV_per_atom_in_ranges_from_the_fermi_level": {"−1.5 to 0 eV": 0.66, "−0.3 to 0 eV": 0.6, "0 to 0.3 eV": 0.66, "0 to 1.5 eV": 0.74}, "shares_at_the_fermi_level_percent": {"La 5d": 48, "Al 3p": 25, "Rh 4d": 13, "La 4f": 4, "the rest": 10}, "states_at_the_fermi_level_per_eV_per_atom_of_its_element": {"La 5d": 0.97, "La 4f": 0.081, "Rh 4d": 0.38, "Al 3p": 0.37}}, "ground_state": {"method": "r²SCAN", "program": "our DFT code", "energy_above_hull_meV_per_atom": 79, "magnetic_order": "none"}, "notes_on_the_results": {"notes": ["Within 1.5 eV of the Fermi level the density of states, per eV and atom and averaged over about 0.1 eV, is highest (1.01) at +0.80 eV. Within 1.5 eV of the Fermi level it is lowest (0.50) at −0.30 eV."]}, "run_times": {"this_property": ["Our DFT code, r²SCAN single point with density of states (9 atoms, 405 k-points, 2,048-point k-mesh for the density of states): 38 s on 16 vCPUs (AMD EPYC)."]}}